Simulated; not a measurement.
{"formula": "MnFeNi6", "space_group": "P4/mmm", "property": "optical response and colour of a metal", "method": {"name": "r²SCAN", "program": "dft", "known_error": "In our tests on 21 metals, its reflectance near 633 nm missed the measured one by 4 percentage points in the median, but by 19 to 28 in copper, TiN and AuAl₂, and in an earlier test by 38 in VN."}, "notes": ["The spectrum is that of independent particles, without local fields or spin–orbit coupling. The free electrons' damping isn't calculated, but taken as 0.1 eV. The transitions between bands are smeared by 0.1 eV, and their lifetimes, which would smooth peaks and dips, are left out.", "A reflectance is a flat surface's at normal incidence, and the colour is that of its mirror reflection in daylight. They and ε are means over polarisations. The film is free-standing and has that mean ε, and the sunlight is AM1.5G. The sphere is far smaller than the wavelength, and a value for a range is a mean over photon energy.", "These are the figures of the magnetic order that is given, and can change much with that order. The plasma energy and colour can be far off if the moments are false.", "The lowest plasmon is taken as the first energy at which ε₁ rises through zero with an ε₂ under 2, or under 5 if that zero is sharp. The strongest peak of energy loss can lie far higher. Over 8 eV ε₁ often grazes zero, so the plasmon can be many eV wide, and another zero could have counted. Its energy hasn't been tested against measurement.", "The remaining notes are on the crystal's structure and ground state.", "r²SCAN can give a metal moments that are too large, or that the real one lacks, and can choose the wrong order."], "structure": {"cell": {"a": 3.532, "c": 7.055}, "sites": [["Mn", "1a", 0, 0, 0], ["Fe", "1b", 0, 0, 0.5], ["Ni", "1c", 0.5, 0.5, 0], ["Ni", "1d", 0.5, 0.5, 0.5], ["Ni", "4i", 0, 0.5, 0.2549]], "relaxed_in": "r²SCAN", "starting_structure": "a guess, made by putting other elements into another crystal's structure, and relaxing or resizing it with learned potentials"}, "values": {"unscreened_plasma_energy_of_free_electrons_eV": 6.09, "polarisation_of_plasmon_and_onset": "none, as they are those of the mean ε", "lowest_plasmon_eV": 11.49, "interband_onset_eV": null, "reflectance_percent": {"450 nm": 65, "550 nm": 63, "633 nm": 66, "650 nm": 66}, "permittivity_at_633_nm": {"ε1": -8.3, "ε2": 32}, "interband_ε2": {"0.5 eV": 12, "0.75 eV": 24, "1 eV": 18, "1.25 eV": 29, "1.5 eV": 36, "2 eV": 29, "3 eV": 16, "5 eV": 5.1}, "plasmonic_quality_−ε1/ε2_at_633_nm": 0.26, "colour_CIELAB": {"L*": 84, "a*": 1, "b*": -1, "C*": 2}, "sunlight_absorbed_by_an_opaque_piece_percent": 35, "daylight_through_a_10_nm_film_percent": 15, "width_of_hyperbolic_range_eV": 0.0, "absorption_of_a_small_sphere_in_water_um2_per_um3": {"400 to 700 nm": 11, "700 to 1350 nm": 4.3}, "mean_interband_ε2_from_800_to_2500_nm": 24}, "ground_state": {"method": "r²SCAN", "program": "dft", "energy_above_hull_meV_per_atom": 0, "magnetic_order": "ferromagnetic"}, "notes_on_the_results": {"notes": ["The free electrons' plasma energy is 6.09 eV (6.1 across c and 6.0 along c). The mean ε₁ first rises through zero at 1.08 eV, but with an ε₂ of 22 that is too damped to count as a plasmon. The lowest zero that is sharp, or has little loss, is the plasmon at 11.49 eV. By axis, the lowest plasmons are: none under 8 eV (a zero at 1.07 eV is too damped) across c and 7.45 eV (a zero at 1.10 eV is too damped) along c.", "Up to 8 eV, the mean ε₂ of the transitions between bands has a local peak of 37 at 1.7 eV. It is already over 1 at 0.3 eV, the lowest energy that is looked at, so no onset is given. A clear window, in which it stays under 1 just above the plasmon, is looked for only where the plasmon lies under 5 eV.", "The absorption of a small sphere of it in water has no strong, clear peak between 0.5 and 5 eV, but rises to 98 μm² per μm³ by 5 eV. The sphere's plasmon needs ε₁ near −3.5 and a small ε₂.", "From 7.45 eV to 7.59 eV, ε₁ is negative for one polarisation and positive for another, and that is the widest of several such stretches. But to count as hyperbolic it has to be larger in size than ε₂ in both, and no such range is 0.05 eV wide. Within that stretch it comes nearest at 7.48 eV, where ε is −0.17 + 2.7i across c and 0.17 + 3.0i along c."]}, "run_times": {"this_property": ["r²SCAN single point with independent-particle optics (8 atoms, 968 k-points, 484-point k-mesh for the optics, 147 bands, k·p interpolation between the k-points, spin-polarised): 5.0 min on 4 vCPUs (AMD EPYC)."]}}